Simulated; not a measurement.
{"formula": "MgZn3Se4", "space_group": "P-43m", "property": "a dopant's or impurity's charge states, levels and formation energy", "of": {"defect": "Sc on Zn's site"}, "series": ["Guests on Zn's site in MgZn3Se4 (P-43m)", "Sc on Zn's site in different crystals"], "results": {"r²SCAN": {"method": {"name": "r²SCAN supercell at one k-point, searched from several starting structures in PBEsol, corrected for its size, and set against HSE06's band edges, with the energies of the states that are stable or nearly so from a larger supercell of 96 atoms", "program": "VASP 6.6.1 for the supercells and the alignment of the band edges, and our DFT code for the host's permittivities, gap in HSE06 and competing phases, with our own scripts for the search, the relaxations and the size correction", "known_error": "As it's run here, 16 levels of single donors were 0.12 eV from measured ones on average, or 39% of their mean depth. It gave no value for 4 more, which may be the harder ones. The tests of the method as it's run here weren't blind: the calculation, and our rules for which values count, were refined after results on those cases had been seen, though nothing was fitted to them. With earlier builds and no larger supercell, a blind test missed our pass mark on 20 donors, whose depths were 0.15 eV from measured ones on average (75% of the mean depth). Formation energies were checked only for 8 interstitial 3d metals in Si, and were 0.43 eV (16%) from measured ones on average, and mostly too low.", "formation_energies": "They are VASP's, all lowered by 0.02 eV, which is our DFT code's difference from it on single points at a charge of +1, each with its own elements. That is because VASP's PAW files here are lighter."}, "values": {"host_band_gap_in_HSE06_eV": 2.64, "stable_charges": [1, 0], "further_charges_may_be_stable": true, "transition_levels": [{"charges": "+1/0", "rests_on": "the carrier's orbital in the distorted cell without it, which avoids self-interaction", "above_valence_band_eV": 2.31, "below_conduction_band_eV": 0.33, "kind": "electron localised at the defect"}], "formation_energy_with_fermi_level_at_valence_band_top_eV": {"+1": -0.82, "0": 1.49, "-1": 4.83}, "formation_energy_with_fermi_level_in_mid_gap_eV": 0.5, "growth_for_these_energies": {"favours_the_defect": "most", "chemical_potentials_from_elements_at_0_K_eV": {"Sc": -2.4, "Zn": 0.0}, "in_equilibrium_with": ["the phases into which the crystal would decompose, in its place", "elemental Zn", "solid ZnSe from the Materials Project", "solid MgSe from the Materials Project", "solid MgSc₂Se₄ from the Materials Project"]}, "unpaired_electrons": {"+1": 0, "0": 1}, "capture_of_a_carrier": {"charge_before": 0, "captures": "hole", "zero_phonon_line_eV": 2.31, "relaxation_energy_eV": 0.27, "mean_phonon_energy_meV": 26, "huang_rhys_factor": 10.3, "classical_barrier_to_nonradiative_capture_eV": 3.79, "emission_peak_if_radiative_eV": 2.03, "emission_width_at_300_K_eV": 0.29}}, "bader_charges": {"method": "Bader's partition of r²SCAN's density in our DFT code, on VASP's structures and spins, in units of e. They are usually much smaller than formal charges.", "by_the_cell's_charge": {"+1": {"guest": 1.8, "atom_that_it_replaces": 0.84, "nearest_neighbours": [{"element": "Se", "count": 4, "mean_charge": -1.16, "in_the_perfect_crystal": -1.04}]}}}, "second_code": {"method": "Our DFT code repeated the stable states in r²SCAN as single points on VASP's structures and spins, with its own PAW files and its own energies of the elements. It then searched each for a lower electronic state, with the spin free and the atoms held. The structures, the band edges, any change in a larger supercell and any hydrogen-like estimate are taken from the first calculation, so those aren't checked. For a localised carrier only the closed shell at its structure was repeated, since its energy is taken from that.", "levels_above_valence_band": {"(+1/0)": {"VASP_eV": 2.31, "dft_eV": 2.3, "difference_as_percent_of_the_gap": -0.3}}, "formation_energy_from_the_elements_in_mid_gap": {"VASP_eV": -1.88, "dft_eV": -1.9, "difference_as_percent": -1.1}, "search_by_charge": {"+1": "It found no state more than 0.05 eV lower."}}}, "HSE06": {"method": {"name": "HSE06 supercell at one k-point, with the atoms relaxed from where r²SCAN left them after a search in PBEsol, and corrected for its size, with r²SCAN's changes of energy in a larger supercell of 96 atoms", "program": "Our DFT code, after the semilocal runs in VASP 6.6.1, with our own scripts for the search, the relaxations and the size correction", "known_error": "As it's run here, 19 levels of single donors were 0.10 eV from measured ones on average, or 32% of their mean depth. It gave no value for 1 more, which may be the harder ones. The tests of the method as it's run here weren't blind: the calculation, and our rules for which values count, were refined after results on those cases had been seen, though nothing was fitted to them. With an earlier build of VASP, no larger supercell and the atoms held, a blind test missed our pass mark on 20 donors, whose depths were 0.13 eV from measured ones on average (59% of the mean depth)."}, "values": {"host_band_gap_eV": 2.64, "stable_charges": [1, 0], "further_charges_may_be_stable": true, "transition_levels": [{"charges": "+1/0", "above_valence_band_eV": null, "below_conduction_band_eV": null}]}}, "DD-RSH-CAM": {"method": {"name": "DD-RSH-CAM supercell at one k-point, with the atoms relaxed from where r²SCAN left them after a search in PBEsol, and corrected for its size, with r²SCAN's changes of energy in a larger supercell of 96 atoms", "program": "Our DFT code, after the semilocal runs in VASP 6.6.1, with our own scripts for the search, the relaxations and the size correction", "known_error": "As it's run here, 20 levels of single donors were 0.15 eV from measured ones on average, or 50% of their mean depth, and mostly too deep. The tests of the method as it's run here weren't blind: the calculation, and our rules for which values count, were refined after results on those cases had been seen, though nothing was fitted to them. With an earlier build of VASP, no larger supercell and the atoms held, a blind test missed our pass mark on 17 donors, whose depths were 0.19 eV from measured ones on average (79% of the mean depth)."}, "values": {"host_band_gap_eV": 3.37, "stable_charges": [1, 0], "further_charges_may_be_stable": true, "transition_levels": [{"charges": "+1/0", "above_valence_band_eV": 3.07, "below_conduction_band_eV": 0.3}], "capture_of_a_carrier": {"charge_before": 0, "captures": "hole", "zero_phonon_line_eV": 3.07, "relaxation_energy_eV": 0.35, "mean_phonon_energy_meV": 27, "huang_rhys_factor": 12.9, "classical_barrier_to_nonradiative_capture_eV": 5.33, "emission_peak_if_radiative_eV": 2.72, "emission_width_at_300_K_eV": 0.33}}}}, "agreement": "The functionals r²SCAN, HSE06 and DD-RSH-CAM agree that this defect can turn positive (a donor level), and that it is stable at a charge of +1 and 0. A level counts here however deep it is, and needn't dope the crystal. Further charges may be stable in each. The one level that can be compared is (+1/0): r²SCAN and DD-RSH-CAM put it 88% and 91% of the way up their gaps, and differ by 3% of the gap. Levels that aren't settled in HSE06 are left out of this comparison, and may differ more. These results aren't independent: the hybrids start from r²SCAN's structures and spins, or from each other's, and try no other charge, and r²SCAN takes HSE06's band edges.", "formation_energy_from_the_elements_in_mid_gap": {"about": "The guest comes from its element at 0 K, and any atom that it replaces returns to its own, so no compound limits their chemical potentials. The Fermi level is in the middle of HSE06's gap, and each method has its own lowest charge there. The elements have r²SCAN's structures and magnetic orders in each method, but for weak moments and moves worth under 0.05 eV, and any change that r²SCAN found in a larger supercell is added in each. Unless it's noted otherwise, the r²SCAN and rev-vdW-DF2 values are VASP's, shifted by our DFT code's difference from it on single points in r²SCAN. The HSE06 value comes from the same code and supercells as its levels, with no dispersion forces. The rev-vdW-DF2 value comes from single points in VASP on r²SCAN's structures and spins, at each charge within 0.5 eV of the lowest in r²SCAN. HSE06's and rev-vdW-DF2's formation energies haven't been checked against measurements. HSE06's value rests on elemental Sc, and a hybrid is poorly suited to a metal with partly filled d bands.", "r²SCAN": {"program": "VASP, shifted towards our DFT code", "charge": 1, "energy_eV": -1.9}, "HSE06": {"program": "our DFT code", "charge": 1, "energy_eV": -1.82, "by_charge_with_fermi_level_at_valence_band_top_eV": {"+1": -3.14}}, "rev-vdW-DF2": {"program": "VASP, shifted towards our DFT code", "charge": 1, "energy_eV": -1.67}, "agreement": {"on_the_sign": "they agree", "spread_eV": 0.23, "spread_as_percent_of_the_mean_size": 13}}, "explaining_quantities": {"about": "These are for the first supercell, and the charges that came out stable, except those whose energy is only an estimate. Each functional relaxes from the last one's structure, and stops once it's predicted to gain under 8 meV more (16 in r²SCAN, after its first step), so distances may be a few hundredths of an Å off its own minimum, or still the last one's. One k-point can split bonds that should be equal, by as much as 6% for a soft centre in a narrow gap, and so a splitting of that size doesn't show a real distortion. A guest's move off its site may be false too. Orbitals are Kohn–Sham ones at the supercell's one k-point, which misses the band edges, and count from that functional's own valence-band top with no correction for the cell's charge, so they aren't transition levels. The nearest atoms needn't all be bonded.", "host_band_edges_on_r²SCAN's_structure_with_the_mean_potentials_aligned": {"r²SCAN": {"valence_band_top_eV": 0.0, "conduction_band_bottom_eV": 2.12}, "HSE06": {"valence_band_top_eV": -0.35, "conduction_band_bottom_eV": 2.29}}, "host_static_permittivity_in_r²SCAN_principal_values": [8.8, 8.8, 8.8], "r²SCAN": {"moments_and_shares": "within VASP's atomic spheres", "nearest_atoms_of_the_replaced_atom_Å": {"Se": [2.46, 2.46, 2.47, 2.47]}, "by_charge": {"+1": {"no_atom_moved_in_this_functional": true, "nearest_atoms_Å": {"Se": [2.57, 2.57, 2.57, 2.57]}, "guest_off_its_site_Å": 0.01, "largest_move_of_a_host_atom_Å": 0.11, "the_cell's_moment_μB": 0, "highest_filled_orbital": {"eV": -0.48, "percent_on_the_guest": 0}, "lowest_empty_orbital": {"eV": 2.4, "percent_on_the_guest": 85}}, "0": {"nearest_atoms_Å": {"Se": [2.63, 2.64, 2.63, 2.64]}, "guest_off_its_site_Å": 0.02, "largest_move_of_a_host_atom_Å": 0.18, "percent_of_the_trapped_carrier_on_the_guest": 88}}}, "HSE06": {"moments_and_shares": "Hirshfeld's and Voronoi's, in our DFT code", "nearest_atoms_of_the_replaced_atom_Å": {"Se": [2.46, 2.46, 2.47, 2.47]}, "by_charge": {"+1": {"nearest_atoms_Å": {"Se": [2.55, 2.55, 2.56, 2.56]}, "guest_off_its_site_Å": 0.01, "largest_move_of_a_host_atom_Å": 0.1, "the_cell's_moment_μB": 0, "highest_filled_orbital": {"eV": -0.51, "percent_on_the_guest": 0}, "lowest_empty_orbital": {"eV": 3.21, "percent_on_the_guest": 68}}}}, "DD-RSH-CAM": {"moments_and_shares": "Hirshfeld's and Voronoi's, in our DFT code", "nearest_atoms_of_the_replaced_atom_Å": {"Se": [2.47, 2.47, 2.47, 2.47]}, "by_charge": {"+1": {"nearest_atoms_Å": {"Se": [2.56, 2.56, 2.56, 2.56]}, "guest_off_its_site_Å": 0.01, "largest_move_of_a_host_atom_Å": 0.09, "the_cell's_moment_μB": 0, "highest_filled_orbital": {"eV": -0.51, "percent_on_the_guest": 0}, "lowest_empty_orbital": {"eV": 4.04, "percent_on_the_guest": 63}}, "0": {"no_atom_moved_in_this_functional": true, "nearest_atoms_Å": {"Se": [2.63, 2.64, 2.64, 2.64]}, "guest_off_its_site_Å": 0.02, "largest_move_of_a_host_atom_Å": 0.18, "the_cell's_moment_μB": 1, "moment_on_the_guest_μB": 0.79, "highest_filled_orbital": {"eV": 2.5, "percent_on_the_guest": 76}, "lowest_empty_orbital": {"eV": 4.85, "percent_on_the_guest": 10}}}}}, "structure": {"host": {"relaxed_in": "r²SCAN", "relaxed_by": "our DFT code", "cell": {"a": 5.738}, "sites": [["Mg", "1a", 0, 0, 0], ["Zn", "3c", 0, 0.5, 0.5], ["Se", "4e", 0.2562, 0.2562, 0.2562]], "starting_structure": "an ordered model of a disordered alloy, made by putting other elements into a structure from the Materials Project or the Crystallography Open Database and relaxing it with the learned potential PET-OMat"}, "defect_in_r²SCAN": {"supercell_vectors_Å": [[-5.738, -5.738, 5.738], [-5.738, 5.738, 5.738], [-5.738, 0.0, -11.475]], "the_16_nearest_atoms_from_the_guest_by_charge_Å": {"+1": [["Se", -1.54, 1.44, -1.47], ["Se", -1.54, -1.47, 1.44], ["Se", 1.55, 1.45, 1.45], ["Se", 1.54, -1.46, -1.45], ["Mg", 0.03, -2.9, 2.9], ["Mg", -0.02, -2.9, -2.91], ["Mg", 0.0, 2.91, 2.9], ["Zn", -2.91, 0.02, 2.9], ["Mg", 0.01, 2.9, -2.91], ["Zn", -2.92, 2.91, 0.02], ["Zn", 2.92, 0.02, -2.92], ["Zn", 2.93, 2.91, -0.04], ["Zn", 2.93, -0.04, 2.92], ["Zn", -2.92, -0.05, -2.94], ["Zn", -2.92, -2.94, -0.05], ["Zn", 2.93, -2.94, 0.03]], "0": [["Se", 1.59, 1.48, 1.48], ["Se", -1.59, 1.48, -1.5], ["Se", -1.58, -1.51, 1.47], ["Se", 1.59, -1.5, -1.48], ["Mg", 0.02, 2.89, 2.88], ["Mg", 0.01, -2.89, 2.88], ["Mg", 0.0, -2.89, -2.89], ["Mg", -0.01, 2.89, -2.89], ["Zn", -2.91, -0.02, 2.89], ["Zn", -2.92, 2.9, -0.01], ["Zn", 2.92, -0.02, -2.9], ["Zn", 2.93, 2.9, -0.01], ["Zn", 2.93, -0.02, 2.9], ["Zn", -2.92, -0.02, -2.92], ["Zn", -2.92, -2.93, -0.01], ["Zn", 2.93, -2.93, -0.01]]}}}, "notes": {"on all the methods": ["Charges from +1 to −3 were calculated, in a supercell of 48 atoms whose images lie 9.9 Å apart. There, at one mean-value k-point, away from Γ, VASP relaxed 31 defect structures with PBEsol, and then, with r²SCAN, the best at each charge that the defect held. A relaxation stops, often at its first step in the second functional, once it is predicted to gain under 4 meV more in the first or 8 meV in the second (16 after its first step), and that gain is counted. One that runs out of steps may have up to 50 meV left. The size correction (after Kumagai and Oba) uses a static permittivity of 8.8. Of the structures in PBEsol, 8 began from random distortions, at charges of +1 and 0. Where PBEsol left other forms near the best there, the lowest few were relaxed in r²SCAN too. Last, four in PBEsol began from the best structure of a nearby charge. That stage found no clearly lower state that is counted.", "Only the nearest neighbours are listed, so longer bonds may be left out.", "Every value leaves out spin–orbit coupling, which in r²SCAN narrows the host's gap by 0.12 eV (6%).", "The host was relaxed with its symmetry kept. On a coarser k-mesh that both codes took, VASP's gap with the supercell's PAW files differs from our DFT code's in HSE06 by −0.017 eV (−0.7%), and in DD-RSH-CAM by −0.040 eV (−1.2%).", "DD-RSH-CAM's share of exact exchange comes from the electronic permittivity in r²SCAN, and wasn't made self-consistent. Fitted to the screening in the random-phase approximation on r²SCAN's bands, its inverse range is 1.21 Å⁻¹.", "The search can still miss a lower structure. In 91 settled defects of a random sample, twelve further random starting structures at each charge that they held lowered the least energy at some Fermi level by over 0.1 eV in 11, in r²SCAN's first supercell. The median of those falls was 0.4 eV (17% of the gap), and the largest 1.9 eV. Counting unstable charges too, 27 of 424 states fell by over 0.1 eV. This record's values include no such further random structures.", "To scale any error here, 0.1 eV is 3.8% of this crystal's gap in HSE06. The tests and other runs of ours that the methods' notes cite mostly used earlier builds of the programs."], "on r²SCAN": ["Aligned by the mean electrostatic potential, HSE06's valence-band top lies 0.35 eV below r²SCAN's, and its conduction-band bottom 0.17 eV above r²SCAN's, whose gap is 2.12 eV with the supercell's settings. Unless it is said below, a deep level stays put while those edges move, so its depth changes by that edge's shift.", "With r²SCAN, VASP also relaxed the states that are stable or nearly so in a larger supercell, of 96 atoms whose images lie 14.1 Å apart, and corrected them likewise. That changed their energies by −0.04 eV at +1 and −0.03 eV at 0 with the electron trapped. The results include those changes, while the structures and the relaxation that follows a capture are the first cell's. Any other charge takes the change of the nearest one that was repeated without a trapped carrier. Counting from the valence-band top, the first cell alone gave (+1/0) at 2.29 eV.", "At the level (+1/0) the electron is localised on a single Sc (one with 4 Se neighbours). Its energy is taken from the orbital that it fills, in the distorted cell with that orbital empty, since r²SCAN would spread it out, and moves with the conduction-band bottom from r²SCAN to HSE06. It isn't known whether the defect can turn negative, since no starting structure put a second electron into the first one's distortion.", "At a charge of +1, it has 4 Se at 2.57 Å, where Zn had 4 Se at 2.46 Å. At a charge of 0 the defect has the localised electron. 88% of its orbital is on one Sc. The Sc's 4 bonds to Se, of 2.57 Å, lengthen by 0.07 Å.", "At a charge of −1 it or the atoms near it can rearrange, but the best such structure that was found misses being stable by 0.70 eV where it comes nearest: it has 4 Se at 2.58 to 2.76 Å and 2 Zn at 2.84 to 3.06 Å, where Zn had 4 Se at 2.46 Å, and lies 0.3 Å off the site, and one Zn atom has moved 1.2 Å towards the defect's site.", "These energies put the crystal 14 meV per atom above its competing phases of other formulas, which is within the functional's error, so it is taken as level with them, which narrows the chemical potentials' range or fixes them.", "At a charge of 0 the defect can capture a hole from the valence-band top, which frees 2.31 eV. The atoms then move, by 1.7 amu^½ Å in mass-weighted distance, and give 0.27 eV to phonons, so the emission peaks at 2.03 eV. Of that relaxation, 0.11 eV is the correction for the cell's size, mostly for the ions' polarisation beyond it. The motion and its forces are only those within the cell. By the forces that set off that motion, the phonons' mean energy is 26 meV, and so the Huang–Rhys factor is 10. That makes the band 0.20 eV wide at half its height in the cold, and 0.29 eV at 300 K. The two states' parabolas cross 3.8 eV up, which is the classical barrier to capture without light. Any error in HSE06's gap passes into these energies. Stiff modes rule the phonons' mean energy, so the Huang–Rhys factor is a lower bound. In our tests of an earlier version of this method in GaN, emission peaks were 0.15 to 0.9 eV too low, or 4 to 26% of its gap.", "Where Sc has a partly filled d or f shell, its levels are less sure, since r²SCAN misplaces such a shell.", "With the Fermi level at the valence-band top, the formation energy is 8.35 eV at a charge of −2 and 12.58 eV at −3. By these runs those charges are never stable, and in a larger cell the defect may not keep them.", "With the Fermi level less than 0.82 eV above the valence-band top its energy is below zero, so it would form until it had pushed the Fermi level back.", "HSE06 often makes so wide a gap too narrow, by a few tenths of an eV or, in the widest, by over 2 eV, so levels may lie further from one edge or both than is given, and one just inside the true gap may be missed. The edges' error also passes into the formation energies of charged states, and of those with a shallow or localised carrier.", "The chemical potentials rest on energies at 0 K in r²SCAN, by our DFT code, of the elements, the host and any competing phases, each relaxed within its symmetry and searched for lower magnetic states in small cells. Those phases were picked from lists of known and predicted crystals by earlier calculations and learned potentials' estimates, so one may have been missed. Unmeasured cells that seem to be only the host with a little of the guest weren't counted."], "on HSE06": ["Our DFT code then relaxed the perfect cell and six of the defect's structures in HSE06, on the same lattice. The perfect cell's atoms hardly moved. The valence-band top and the gap of 2.64 eV are HSE06's by our DFT code for the crystal's own cell, whose atoms were relaxed likewise, but on a k-mesh and with its symmetry kept. That hardly changed the gap.", "At each structure's end our DFT code searched for a lower electronic state, with the net spin free. The atoms were held in that search, so it can miss a state that is lower only once they have moved. For the states that count it found none more than 0.03 eV lower.", "With r²SCAN, VASP also relaxed the states that are stable or nearly so in a larger supercell, of 96 atoms whose images lie 14.1 Å apart, and corrected them likewise. That changed their energies by −0.04 eV at +1 and −0.03 eV at 0. HSE06 wasn't run in that cell, and its energies at those charges are given the same changes. Any other charge takes the change of the nearest one that was repeated without a trapped carrier. Where its own electron is spread and not trapped, that state takes the change of the one without it.", "As the Fermi level rises through the gap, the defect's charge goes from +1 to 0. (+1/0) isn't settled: at a charge of 0, the study in r²SCAN, with self-interaction taken out, traps its electron, and the hybrid binds it less than that study does, and by under 0.6 eV if at all, starting from a structure from that study. It isn't known whether the defect can turn negative.", "Counting from the valence-band top, the study from r²SCAN's energies, in the same gap, has (+1/0) at 2.31 eV. That study's energy at a charge of 0 isn't plain r²SCAN's, whose self-interaction tends to spread a carrier. The trapped electron's energy is taken from its orbital, as calculated in the same structure without that carrier.", "At a charge of +1, it has 4 Se at 2.56 Å, where Zn had 4 Se at 2.46 Å.", "At a charge of −1 it can rearrange, but the best such structure that was found misses being stable by 0.56 eV where it comes nearest: it has 4 Se at 2.57 to 2.71 Å and 2 Zn at 2.85 to 3.04 Å, where Zn had 4 Se at 2.46 Å, and lies 0.4 Å off the site, and one Zn atom has moved 1.2 Å towards the defect's site.", "The defect's own relaxation in HSE06 gained 0.00 eV at +1, 0.01 eV at −1, 0.02 eV at −2 and 0.02 eV at −3. With self-interaction taken out, the study in r²SCAN traps an electron 0.33 eV from the conduction-band bottom, at a charge of 0. Methods can differ by half an eV or more on such a carrier, even on one structure.", "Where Sc has a partly filled d or f shell, its levels are less sure, since its starting structures and spins come from semilocal functionals, and a hybrid too can misplace such a shell.", "These further numbers aren't settled. A state at a charge of 0 isn't counted, since a carrier is bound less than in r²SCAN with its self-interaction taken out. If it is counted, then by HSE06's own states, at +1, 0, −1, −2 and −3, (+1/0) lies 0.00 eV below the conduction-band bottom.", "No starting structure put a second electron into the first one's distortion, so a state with two may lie lower than any here, which would deepen its level or add one.", "HSE06 often makes so wide a gap too narrow, by a few tenths of an eV or, in the widest, by over 2 eV, so levels may lie further from one edge or both than is given, and one just inside the true gap may be missed."], "on DD-RSH-CAM": ["Our DFT code then relaxed the perfect cell and six of the defect's structures in DD-RSH-CAM, on the same lattice. The perfect cell's atoms moved by up to 0.02 Å, which gained 0.03 eV, and the defect's structures were given the same moves beforehand. The valence-band top and the gap of 3.37 eV are DD-RSH-CAM's by our DFT code for the crystal's own cell, whose atoms were relaxed likewise, but on a k-mesh and with its symmetry kept. That widened the gap by 0.01 eV. DD-RSH-CAM's share of exact exchange falls from 100% at short range to 17% at long range, which is the inverse of the crystal's electronic permittivity, and is half way between at 0.4 Å.", "At each structure's end our DFT code searched for a lower electronic state, with the net spin free. The atoms were held in that search, so it can miss a state that is lower only once they have moved. For the states that count it found none more than 0.03 eV lower.", "With r²SCAN, VASP also relaxed the states that are stable or nearly so in a larger supercell, of 96 atoms whose images lie 14.1 Å apart, and corrected them likewise. That changed their energies by −0.04 eV at +1 and −0.03 eV at 0. DD-RSH-CAM wasn't run in that cell, and its energies at those charges are given the same changes. Any other charge takes the change of the nearest one that was repeated without a trapped carrier. Where its own electron is spread and not trapped, that state takes the change of the one without it.", "As the Fermi level rises through the gap, the defect's charge goes from +1 to 0. (+1/0) lies 3.07 eV above the valence-band top and 0.30 eV below the conduction-band bottom. No negative state was found to be stable in the gap (but no starting structure put a second electron into the first one's distortion).", "Counting from the valence-band top, the study from r²SCAN's energies, in HSE06's gap of 2.6 eV, has (+1/0) at 2.31 eV. That puts (+1/0) 0.33 eV below HSE06's conduction-band bottom. That study's energy at a charge of 0 isn't plain r²SCAN's, whose self-interaction tends to spread a carrier. The trapped electron's energy is taken from its orbital, as calculated in the same structure without that carrier.", "At a charge of +1, it has 4 Se at 2.56 Å, where Zn had 4 Se at 2.47 Å. At a charge of 0, with one unpaired electron and 79% of the atoms' spin on one Sc, it has 4 Se at 2.64 Å, where Zn had 4 Se at 2.47 Å.", "At a charge of −1 it can rearrange, but the best such structure that was found misses being stable by 0.34 eV where it comes nearest: it has 4 Se at 2.57 to 2.72 Å and 2 Zn at 2.90 to 3.06 Å, where Zn had 4 Se at 2.47 Å, and lies 0.4 Å off the site, and one Zn atom has moved 1.1 Å towards the defect's site.", "The defect's own relaxation in DD-RSH-CAM gained 0.01 eV at +1, 0.00 eV at 0, 0.05 eV at −1, 0.05 eV at −2 and 0.07 eV at −3. With self-interaction taken out, the study in r²SCAN traps an electron 0.33 eV from the conduction-band bottom, at a charge of 0. Methods can differ by half an eV or more on such a carrier, even on one structure.", "At a charge of 0 the defect can capture a hole from the valence-band top, which frees 3.07 eV. The atoms then move, by 1.9 amu^½ Å in mass-weighted distance, and give 0.35 eV to phonons, so the emission peaks at 2.72 eV. Of that relaxation, 0.12 eV is the correction for the cell's size, mostly for the ions' polarisation beyond it. The motion and its forces are only those within the cell. By the forces that set off that motion, the phonons' mean energy is 27 meV, and so the Huang–Rhys factor is 13. That makes the band 0.23 eV wide at half its height in the cold, and 0.33 eV at 300 K. The two states' parabolas cross 5.3 eV up, which is the classical barrier to capture without light. Any error in DD-RSH-CAM's gap passes into these energies. Stiff modes rule the phonons' mean energy, so the Huang–Rhys factor is a lower bound. This hybrid's light, as it's calculated here, wasn't checked against measurement.", "Where Sc has a partly filled d or f shell, its levels are less sure, since its starting structures and spins come from semilocal functionals, and a hybrid too can misplace such a shell."]}, "run_times": ["HSE06 single point, with a search for lower states, in our DFT code (48 atoms): 113 s on 8 vCPUs (AMD EPYC).", "HSE06 relaxation, with a search for lower states, in our DFT code, 7 runs (48 atoms): 54 to 401 s each on 8 vCPUs (AMD EPYC).", "HSE06 band edges of the host in our DFT code (8 atoms): 8 s on 16 vCPUs (AMD EPYC).", "HSE06 relaxation of the host's own cell in our DFT code (8 atoms): 14 s on 8 vCPUs (AMD EPYC).", "HSE06 band edges of the host in our DFT code (8 atoms): 13 s on 8 vCPUs (AMD EPYC).", "DD-RSH-CAM single point, with a search for lower states, in our DFT code, 2 runs (48 atoms): 151 to 167 s each on 8 vCPUs (AMD EPYC, Intel Xeon).", "DD-RSH-CAM relaxation, with a search for lower states, in our DFT code, 7 runs (48 atoms): 108 to 1,229 s each on 8 vCPUs (AMD EPYC, Intel Xeon).", "DD-RSH-CAM band edges of the host in our DFT code (8 atoms): 13 s on 16 vCPUs (AMD EPYC).", "DD-RSH-CAM relaxation of the host's own cell in our DFT code (8 atoms): 32 s on 8 vCPUs (Intel Xeon).", "DD-RSH-CAM band edges of the host in our DFT code (8 atoms): 18 s on 8 vCPUs (Intel Xeon).", "HSE06 single point of a reference in our DFT code, 2 runs (2 atoms): 15 to 18 s each on 8 vCPUs (AMD EPYC).", "r²SCAN single point, with a search for lower states, in our DFT code, 3 runs (48 atoms): 32 to 106 s each on 8 vCPUs (AMD EPYC, Intel Xeon).", "r²SCAN single point of a reference in our DFT code, 2 runs (2 atoms): 4 to 13 s each on 8 vCPUs (AMD EPYC)."]}